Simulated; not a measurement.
{"formula": "CuAuF4", "space_group": "P-1", "property": "lattice thermal conductivity", "of": {"temperature_K": 300}, "method": {"name": "the phonons' Boltzmann equation with three-phonon, four-phonon and isotope scattering but none by spins, and wave-like tunnelling between branches, on forces from r²SCAN", "program": "The DFT code, phono3py 4.13 and FourPhonon 1.3, with our own scripts for the force constants", "known_error": "In our test of r²SCAN near 300 K on 7 crystals with such strongly damped phonons, it was typically a factor of 1.4 from the measured value, and mostly too low. None of those was a metal or a magnet, or held hydrogen."}, "notes": ["The crystal is taken as perfectly ordered, and any mixing of its elements on one kind of site, as in a solid solution, would usually lower the conductivity, and greatly if their masses differ widely.", "The conductivity is a mean over directions, for the perfect lattice as it is at 0 K, whether or not that survives to this temperature.", "The force constants were fitted to the forces in 70 randomly displaced supercells, with Born charges found by perturbation theory with PBEsol+U, on the crystal as relaxed in that, with a U of 2.5 eV on Au and 7 eV on Cu.", "The forces are those of the antiferromagnetic state that was calculated, at 0 K. Heat that the spins carry is left out, and so is their scattering of phonons. That scattering would lower the lattice's part, above all where the spins are disordered. In our test at 300 K, MnF₂, MnO and MnTe, and NiO and Fe₂O₃ with a U, came out at 0.7 to 1.4 times their measured conductivities, but Cr₂O₃ at 3.4 times.", "The strongest bonds set the cubic forces' share, which says little of a loosely held atom.", "The carriers' medians are weighted by the heat that each mode carries, and that of the free path needn't be the product of the other two. These medians follow whichever modes still carry the heat, so more scattering can raise them.", "The carriers' speed along a direction is only its part that way, and the figures that name no direction are of the mean.", "Branches are counted from the lowest at each wavevector.", "The phonons' mesh has 729 wavevectors, and a listed mode's share of the heat is that of all its equivalent wavevectors together. The modes nearest Γ also stand for the longer waves that the mesh misses, so their shares, and those of the lowest frequencies, depend on the mesh. The four-phonon rates are sampled at random, so the lifetime and share of a mode that is scattered mostly that way can be far off.", "Tunnelling between branches is in the conductivity, and is left out of the shares of the heat and of the medians.", "The heat capacity and the diffusivity too are the vibrations' alone.", "Wavevectors q are in the reciprocal axes of the conventional cell.", "The values leave out spin–orbit coupling.", "The remaining notes are on the crystal's structure and ground state.", "r²SCAN can choose the wrong magnetic order, or give one to a crystal that really has none."], "caution": "Some of these results are doubtful; see the notes after them.", "structure": {"cell": {"a": 5.341, "b": 5.579, "c": 6.083, "alpha": 69.4, "beta": 81.3, "gamma": 87.87}, "sites": [["Cu", "1a", 0, 0, 0], ["Cu", "1e", 0.5, 0.5, 0], ["Au", "2i", 0.2351, 0.6216, 0.5415], ["F", "2i", 0.1774, 0.9488, 0.2601], ["F", "2i", 0.2434, 0.2724, 0.825], ["F", "2i", 0.2687, 0.4474, 0.2771], ["F", "2i", 0.2753, 0.7527, 0.8265]], "relaxed_in": "r²SCAN", "starting_structure": "a calculated one from the Alexandria database"}, "values": {"conductivity_W_per_m_K": 1.5, "conductivity_by_axis_W_per_m_K": {"a": 0.92, "b": 1.3, "c": 2.0}, "principal_conductivities_W_per_m_K": [0.84, 1.2, 2.5], "isotopically_pure_conductivity_W_per_m_K": 1.5, "conductivity_in_100_nm_grains_W_per_m_K": 1.3, "conductivity_by_axis_within_one_100_nm_grain_W_per_m_K": {"a": 0.81, "b": 1.2, "c": 1.8}, "frequency_below_which_heat_is_carried_in_100_nm_grains_cm-1": {"50%": 46, "90%": 195}, "percent_of_heat_by_the_lowest_three_branches_in_100_nm_grains": 59, "lattice_thermal_diffusivity_mm2_per_s": 0.58, "isochoric_heat_capacity_MJ_per_m3_K": 2.6, "heat_carriers": {"median_free_path_nm": 6.6, "median_speed_km_per_s": 1.5, "median_lifetime_ps": 4.3, "percent_of_heat_capacity_that_carries_half_the_heat": 1.9}, "heat_carriers_along_the_best_direction": {"median_speed_km_per_s": 1.3, "median_lifetime_ps": 4.0, "percent_of_heat_capacity_that_carries_half_the_heat": 1.3}, "heat_carriers_along_the_worst_direction": {"median_speed_km_per_s": 0.85, "median_lifetime_ps": 4.9, "percent_of_heat_capacity_that_carries_half_the_heat": 0.97}, "frequency_below_which_heat_is_carried_cm-1": {"50%": 42, "90%": 169}, "percent_of_heat_by_frequency_cm-1": {"0 to 50": 61, "50 to 100": 21, "100 to 150": 6, "150 to 200": 3, "200 to 250": 1, "250 to 300": 1, "300 to 350": 1, "over 350": 4}, "percent_of_heat_by_branch": {"1": 18, "2": 24, "3": 22, "4": 7, "5": 4, "6": 3, "7 to 36": 23}, "modes_that_carry_the_most_heat": [{"branch": 3, "at": "q = (0, 0, 1/9)", "equivalent_wavevectors": 2, "frequency_cm-1": 31, "speed_km_per_s": 4.7, "lifetime_ps": 13, "percent_of_heat": 2.7}, {"branch": 3, "at": "q = (0, 1/9, 0)", "equivalent_wavevectors": 2, "frequency_cm-1": 24, "speed_km_per_s": 4.0, "lifetime_ps": 16, "percent_of_heat": 2.6}, {"branch": 2, "at": "q = (1/9, 0, 0)", "equivalent_wavevectors": 2, "frequency_cm-1": 10, "speed_km_per_s": 1.8, "lifetime_ps": 58, "percent_of_heat": 2.1}, {"branch": 3, "at": "q = (1/9, 0, 1/9)", "equivalent_wavevectors": 2, "frequency_cm-1": 36, "speed_km_per_s": 4.5, "lifetime_ps": 11, "percent_of_heat": 2.0}, {"branch": 1, "at": "q = (0, 0, 1/9)", "equivalent_wavevectors": 2, "frequency_cm-1": 9, "speed_km_per_s": 1.4, "lifetime_ps": 67, "percent_of_heat": 1.3}, {"branch": 3, "at": "q = (1/9, 1/9, 1/9)", "equivalent_wavevectors": 2, "frequency_cm-1": 27, "speed_km_per_s": 3.2, "lifetime_ps": 11, "percent_of_heat": 1.1}, {"branch": 3, "at": "q = (1/9, 0, 0)", "equivalent_wavevectors": 2, "frequency_cm-1": 18, "speed_km_per_s": 2.4, "lifetime_ps": 14, "percent_of_heat": 0.9}, {"branch": 3, "at": "q = (1/9, 1/9, 0)", "equivalent_wavevectors": 2, "frequency_cm-1": 24, "speed_km_per_s": 2.9, "lifetime_ps": 12, "percent_of_heat": 0.9}], "heat_capacity_weighted_anharmonic_linewidth_percent_of_frequency": 4.8, "cubic_forces_at_classical_thermal_displacements_percent_of_harmonic": 23, "four_phonon_percent_of_heat_carrying_phonons_scattering": 17, "tunnelling_percent_of_conductivity": 20}, "ground_state": {"method": "r²SCAN", "program": "dft", "energy_above_hull_meV_per_atom": 101, "magnetic_order": "antiferromagnetic"}, "notes_on_the_results": {"notes": ["The direction of the lowest principal value lies 12° from the normal to b and c.", "The conductivity would be 18% higher without four-phonon scattering, and 1% lower in the relaxation-time approximation.", "Our own correction for the longest sound waves, which phono3py's mesh samples poorly, gives 8% of the conductivity.", "The grains' walls are taken to scatter every phonon. The conductivity in grains includes 0.30 W/(m K) of tunnelling, which was calculated again with the walls' scattering added to the modes' widths. The values by axis within one grain include tunnelling.", "Tunnelling isn't calculated again for the mean values without four-phonon scattering and with one isotope of each element, but is held at 0.30 W/(m K).", "By the fitted force constants, the lowest optical mode at Γ is 39 cm⁻¹, moving the atoms mostly along b, with 69% of its kinetic energy on Au and 31% on F; and the lowest mode of the waves that double the cell, at q = (1/2, 0, 0), is 27 cm⁻¹, moving the atoms mostly along b, with 73% of its kinetic energy on Au and 19% on F. Under 40 cm⁻¹ the fit can be off by tens of cm⁻¹, and can hide a weak instability. A mode can be low because its atoms are heavy, so these shares needn't show which atom is held most loosely.", "At 300 K its phonons are strongly damped. Heat then also shifts their frequencies, which is left out, and can change the value by a third or more.", "A separate calculation of its harmonic spectrum, by frozen waves, found no imaginary mode at its own wavevectors.", "The remaining notes are on the crystal's structure and ground state.", "The crystal's relaxation began in space group C2/c with 12 atoms in the primitive cell, and didn't keep that symmetry.", "Without a U, the gap in r²SCAN of a compound with moments on an open d shell can be several times too narrow."]}, "run_times": {"this_property": ["Drawing of randomly displaced supercells: 2 s on 4 vCPUs (AMD EPYC).", "r²SCAN single point, 74 runs (spin-polarised): from 16 s (72 atoms, 6 k-points) to 3.7 min (120 atoms, 2×2×2 k-mesh) on 16 vCPUs, summing to 78 min.", "PBEsol+U single point, 3 runs (24 atoms, spin-polarised): from 5 s (36 k-points) to 24 s (120 k-points) on 16 vCPUs, summing to 34 s.", "PBEsol+U single point, 2 runs (24 atoms, 18 k-points, spin-polarised, light settings): 21 to 23 s each on 4 vCPUs (Intel Xeon).", "PBEsol+U search for the lowest filling of the orbitals, 2 runs (24 atoms, 12 k-points, spin-polarised, light settings): 39 to 73 s each on 4 vCPUs (Intel Xeon).", "PBEsol+U relaxation (24 atoms, 36 k-points, spin-polarised, 6 steps): 16 s on 16 vCPUs (AMD EPYC).", "PBEsol+U single point with band energies, 2 runs (24 atoms, 120 k-points, spin-polarised): 23 s (bands at 29 k-points) and 40 s (bands at 125 k-points) on 16 vCPUs (AMD EPYC).", "PBEsol+U DFPT permittivity and Born charges with their ground state (24 atoms, 80 k-points, further k-points of its own for the field's response, spin-polarised): 2.4 min on 16 vCPUs (AMD EPYC).", "phono3py and FourPhonon, phonon Boltzmann transport with three-phonon scattering and randomly sampled four-phonon processes, after a fit of force constants to given forces (12 atoms, 729 three-phonon q-points): 9.0 min on 16 vCPUs (AMD EPYC).", "Together these used 25 vCPU-hours."]}}